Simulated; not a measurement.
{"material": "amorphous Si₇₅Al₂₅ oxide", "family": "silicate glasses and oxynitrides", "design": {"base": "Si", "second": "Al", "second_percent": 25, "third": null, "third_percent": 0, "fourth": null, "fourth_percent": 0, "nitrogen": 0}, "nominal_atomic_percent": {"Al": 8.7, "O": 65.22, "Si": 26.09}, "method": "One cell of this glass, which learned potentials quenched from the melt and DFT then relaxed. One cell's values scatter about the glass's. Springs kept the hot anions from pairing. So fast a quench leaves more disorder than a real glass has, and the composition may really crystallise or unmix. VASP then calculated the cells in r²SCAN+rVV10 at one k-point, without spin. A cell counts as relaxed if no force is over 0.15 eV/Å. A learned potential proposes how the ions follow a strain or a field, and directions in which it slides are pinned. That can leave one cell's modulus a fifth too high. The moduli are Voigt's averages, an upper bound. Neighbours are counted within 1.32 times the cation's usual distance to its three nearest anions, and their means are over the cations. The mean bond length averages each kind of bond's median. The formation energy is from the elements' crystals and molecules, whose runs had their own cutoff and k-meshes, with no correction. The electrons' responses are plain r²SCAN's. The spectrum is of independent electrons on a finer mesh, with the empty bands raised by HSE06's shift. Tauc's line is fitted where α is 30,000 to 200,000 per cm, and no gap is given where it ends well below the cells' lowest transitions. The index is at 633 nm, from ε∞ in a finite field, with that spectrum's dispersion.", "check_against_measurements": {"summary": "Against measurements on dense films and bulk glasses of oxides and oxynitrides, this method's mean error, and its root-mean-square error in a change, were: density 1% low and 5% (45 cases); Young's modulus 18% low and 21% (29 cases); index 1% high and 3% (34 cases); dielectric constant κ 3% low and 37% (76 cases); Tauc gap 13% low and 23% (31 cases, and 1 with no value). Over amorphous materials of all sorts, they were 1% high and 2% for 50 bond lengths, and 1% high and 13% for 53 coordination numbers. No formation energy or thermal conductivity was compared.", "properties": {"density": {"bar": "met", "least_change_taken_as_resolved": "12%"}, "Young's modulus": {"bar": "missed, with an error in a change of 21% (23% among films), against a bar of 11% and 64% for predicting no change", "least_change_taken_as_resolved": "26%"}, "refractive index": {"bar": "missed, with an error in a change of 4.1% among films, against a bar of 3.5% and 19% for predicting no change", "least_change_taken_as_resolved": "7%"}, "dielectric constant κ": {"bar": "missed, with an error in a change of 37% (45% among films), against a bar of 15% and 90% for predicting no change", "least_change_taken_as_resolved": "57%"}, "Tauc gap": {"bar": "missed, with an error in a change of 23%, against a bar of 9% and 39% for predicting no change", "least_change_taken_as_resolved": "26%"}, "mean bond length": {"bar": "missed, with an error in a change of 2.7% among films, against a bar of 2% and 22% for predicting no change", "least_change_taken_as_resolved": "4%"}, "mean coordination number": {"bar": "missed, with an error in a change of 13% (15% among films), against a bar of 10% and 69% for predicting no change", "least_change_taken_as_resolved": "17%"}}}, "atoms_in_the_cell": {"Al": 8, "O": 64, "Si": 26}, "density_g_per_cm3": 2.371, "youngs_modulus_gpa": 77.917, "mean_coordination": 4.0, "mean_bond_length_angstrom": 1.65, "formation_energy_ev_per_atom": -2.972, "static_dielectric_constant": 4.364, "refractive_index": 1.504, "tauc_gap_ev": 6.696, "bulk_modulus_gpa": 49.719, "shear_modulus_gpa": 31.448, "electronic_dielectric_constant": 2.236, "hse06_gap_between_levels_at_gamma_ev": 6.172, "failures": [], "structure_from_the_learned_potential": {"cubic_cell_side_angstrom": 11.143, "positions_angstrom": {"Al": [[1.675, 5.223, 7.645], [5.232, 9.452, 9.527], [11.004, 10.042, 8.431], [8.712, 6.302, 2.479], [8.551, 8.013, 5.119], [10.743, 7.748, 3.534], [1.083, 1.306, 8.742], [3.835, 10.011, 5.626]], "O": [[2.4, 2.382, 1.637], [10.456, 1.193, 0.601], [10.129, 9.145, 4.501], [9.421, 6.718, 4.164], [11.141, 4.942, 7.618], [2.247, 3.593, 3.996], [9.827, 7.745, 1.971], [0.902, 7.198, 0.617], [2.707, 6.796, 8.081], [2.765, 1.044, 8.652], [3.741, 9.234, 8.642], [4.758, 9.552, 4.299], [8.78, 2.021, 2.726], [8.544, 0.069, 4.489], [5.007, 6.975, 4.057], [7.219, 8.499, 4.192], [11.014, 0.571, 5.087], [2.228, 5.677, 5.993], [4.735, 2.677, 9.145], [6.262, 4.365, 0.289], [5.169, 2.598, 1.901], [7.911, 2.536, 5.191], [3.839, 1.011, 10.991], [1.694, 5.032, 1.919], [10.728, 9.528, 0.364], [0.416, 11.124, 9.781], [3.293, 7.35, 1.497], [2.616, 4.243, 8.714], [10.524, 0.083, 2.737], [0.537, 0.245, 7.405], [1.059, 8.83, 8.143], [4.116, 1.839, 4.342], [5.454, 6.867, 0.048], [5.098, 5.234, 9.225], [6.796, 1.704, 7.404], [1.212, 7.308, 3.208], [3.737, 4.037, 11.14], [6.627, 4.174, 6.877], [4.569, 9.27, 11.099], [4.767, 0.022, 6.527], [8.336, 8.025, 6.81], [9.754, 4.547, 9.796], [1.95, 1.974, 5.99], [0.089, 2.868, 2.563], [6.769, 8.794, 9.018], [9.793, 7.214, 10.476], [7.091, 5.943, 2.81], [7.215, 10.365, 7.114], [7.616, 5.975, 9.934], [3.997, 3.586, 6.196], [3.975, 0.347, 2.299], [9.09, 5.387, 1.054], [1.665, 11.096, 0.959], [5.708, 4.5, 4.507], [4.629, 5.085, 2.247], [9.011, 3.28, 7.53], [2.205, 10.536, 5.456], [4.852, 6.052, 6.523], [3.238, 8.319, 6.341], [0.073, 2.637, 8.852], [5.683, 8.47, 2.086], [5.382, 0.138, 9.006], [6.412, 1.024, 3.484], [9.349, 9.687, 8.518]], "Si": [[2.952, 0.912, 1.179], [7.647, 2.917, 6.761], [7.876, 1.465, 3.978], [4.936, 1.447, 3.016], [6.062, 0.284, 7.402], [1.855, 6.682, 1.844], [5.643, 5.647, 3.375], [6.133, 5.645, 10.415], [7.938, 9.135, 7.929], [9.066, 5.733, 10.625], [1.606, 3.511, 2.507], [3.075, 2.778, 5.127], [1.222, 0.524, 5.942], [10.061, 10.772, 4.221], [3.983, 4.081, 9.514], [5.699, 8.436, 3.696], [0.21, 11.009, 0.253], [4.132, 1.22, 9.433], [3.382, 6.66, 6.462], [10.27, 3.852, 8.428], [4.687, 8.0, 0.911], [4.925, 3.976, 1.112], [5.303, 4.552, 6.062], [2.575, 8.442, 7.982], [10.252, 1.628, 2.162], [10.613, 7.924, 0.515]]}}, "structure_relaxed_by_dft": {"cubic_cell_side_angstrom": 11.132, "positions_angstrom": {"Al": [[1.674, 5.221, 7.628], [5.239, 9.444, 9.533], [10.993, 10.039, 8.422], [8.701, 6.296, 2.483], [8.553, 7.993, 5.116], [10.734, 7.735, 3.537], [1.088, 1.304, 8.719], [3.83, 10.012, 5.617]], "O": [[2.395, 2.375, 1.636], [10.441, 1.193, 0.6], [10.113, 9.128, 4.507], [9.412, 6.701, 4.154], [11.128, 4.957, 7.603], [2.249, 3.597, 3.99], [9.824, 7.736, 1.97], [0.909, 7.201, 0.61], [2.698, 6.788, 8.072], [2.767, 1.035, 8.637], [3.76, 9.212, 8.64], [4.774, 9.557, 4.304], [8.761, 2.004, 2.721], [8.53, 0.067, 4.5], [4.997, 6.976, 4.052], [7.226, 8.483, 4.187], [10.998, 0.578, 5.074], [2.229, 5.679, 5.975], [4.736, 2.672, 9.129], [6.249, 4.366, 0.29], [5.156, 2.59, 1.905], [7.905, 2.543, 5.184], [3.836, 1.013, 10.979], [1.684, 5.026, 1.907], [10.707, 9.523, 0.353], [0.412, 11.126, 9.763], [3.298, 7.338, 1.498], [2.615, 4.239, 8.694], [10.507, 0.07, 2.733], [0.541, 0.236, 7.39], [1.064, 8.829, 8.149], [4.1, 1.831, 4.346], [5.451, 6.874, 0.041], [5.091, 5.233, 9.214], [6.804, 1.689, 7.394], [1.215, 7.306, 3.203], [3.727, 4.023, 11.124], [6.621, 4.166, 6.88], [4.555, 9.282, 11.099], [4.751, 0.036, 6.525], [8.321, 7.995, 6.807], [9.757, 4.543, 9.786], [1.939, 1.981, 5.991], [0.087, 2.856, 2.572], [6.771, 8.774, 9.032], [9.788, 7.207, 10.456], [7.078, 5.939, 2.798], [7.191, 10.326, 7.106], [7.613, 5.968, 9.921], [3.991, 3.588, 6.202], [3.966, 0.335, 2.302], [9.083, 5.39, 1.056], [1.661, 11.075, 0.954], [5.696, 4.5, 4.509], [4.609, 5.077, 2.248], [9.004, 3.281, 7.527], [2.202, 10.533, 5.431], [4.853, 6.058, 6.526], [3.24, 8.323, 6.341], [0.089, 2.64, 8.819], [5.684, 8.467, 2.085], [5.381, 0.134, 9.0], [6.398, 1.021, 3.497], [9.34, 9.679, 8.502]], "Si": [[2.947, 0.905, 1.179], [7.644, 2.913, 6.758], [7.863, 1.461, 3.982], [4.924, 1.439, 3.022], [6.055, 0.276, 7.394], [1.858, 6.674, 1.84], [5.631, 5.641, 3.37], [6.128, 5.646, 10.402], [7.929, 9.108, 7.928], [9.064, 5.725, 10.612], [1.601, 3.507, 2.504], [3.069, 2.783, 5.128], [1.218, 0.53, 5.927], [10.043, 10.757, 4.221], [3.978, 4.075, 9.498], [5.703, 8.434, 3.694], [0.206, 11.001, 0.243], [4.133, 1.214, 9.421], [3.381, 6.663, 6.452], [10.266, 3.857, 8.412], [4.682, 8.002, 0.912], [4.913, 3.966, 1.113], [5.299, 4.552, 6.066], [2.579, 8.437, 7.986], [10.237, 1.621, 2.163], [10.602, 7.919, 0.51]]}}, "run_times": ["melt and quench on the learned potential PET-MAD-S 1.6, 6 runs (98 to 103 atoms): 2,923 to 7,748 s each on 4 vCPUs (AMD EPYC, Intel Xeon).", "r²SCAN+rVV10 relaxation in VASP, 6 runs (98 to 103 atoms): 267 to 566 s each on 16 vCPUs (AMD EPYC, Intel Xeon).", "r²SCAN response to a field in VASP, 4 runs (98 to 103 atoms): 607 to 1,367 s each on 16 vCPUs (AMD EPYC, Intel Xeon).", "r²SCAN+rVV10 force constants in VASP, 4 runs (98 to 103 atoms): 367 to 685 s each on 16 vCPUs (AMD EPYC, Intel Xeon).", "r²SCAN+rVV10 elastic constants in VASP, 6 runs (98 to 103 atoms): 720 to 967 s each on 16 vCPUs (AMD EPYC, Intel Xeon).", "HSE06 levels in VASP, 4 runs (98 to 103 atoms): 103 to 163 s each on 16 vCPUs (AMD EPYC, Intel Xeon).", "r²SCAN optical spectrum in VASP, 4 runs (98 to 103 atoms): 388 to 460 s each on 16 vCPUs (Intel Xeon).", "r²SCAN response to a field in VASP (again, by damped steps, as the Born charges had missed their sum rule), 3 runs (98 to 103 atoms): 892 to 2,773 s each on 16 vCPUs (AMD EPYC, Intel Xeon)."]}